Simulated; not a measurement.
{"formula": "Co2Te5", "space_group": "C2/c", "property": "Bader charges", "method": {"name": "r²SCAN, with Bader's analysis of the density", "program": "our DFT code", "known_error": "In our tests on over 100 crystals, our DFT code's and VASP's mean charges of an element differed by 0.01 e in the median, and by about 0.3 e at most, in perchlorates, where our DFT code's match a calculation with all the electrons."}, "notes": ["Sites are numbered by element in the order of the structure's list, and are given only where an element's atoms differ by 0.05 e or more.", "A Bader charge is not an oxidation state: in a salt it's usually smaller, and in an alloy it also counts how the atoms share the space.", "Our own script averages the atoms' charges, and gives any maximum of the density on a bond between two like atoms of a non-metal or metalloid to those atoms.", "Electrons between the atoms, as in an electride, count as an atom's unless the density has a maximum there.", "The values leave out spin–orbit coupling.", "The remaining notes are on the crystal's structure and ground state.", "r²SCAN can give a metal moments that are too large, or that the real one lacks, and can choose the wrong order."], "values": {"mean_charges_e": {"Co": 0.17, "Te": -0.07}, "charges_of_unlike_sites_e": {"Te1": -0.14, "Te2": -0.06, "Te3": -0.04}, "mean_basin_volumes_Å3": {"Co": 12.5, "Te": 27.6}}, "structure": {"cell": {"a": 16.125, "b": 6.357, "c": 6.425, "beta": 97.85}, "sites": [["Co", "8f", 0.152, 0.2512, 0.2898], ["Te", "4e", 0, 0.421, 0.25], ["Te", "8f", 0.1052, 0.1033, 0.9194], ["Te", "8f", 0.1956, 0.3807, 0.6659]], "relaxed_in": "r²SCAN", "starting_structure": "a calculated one from the Alexandria database"}, "ground_state": {"method": "r²SCAN", "program": "our DFT code", "energy_above_hull_meV_per_atom": 53, "magnetic_order": "ferromagnetic"}, "run_times": {"this_property": ["Our DFT code, r²SCAN single point with Bader charges (14 atoms, 288 k-points, spin-polarised): 59 s on 16 vCPUs (AMD EPYC)."]}}